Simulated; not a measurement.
{"formula": "K5NpO5", "space_group": "C2", "property": "relaxed structure and formation energy", "method": {"name": "r²SCAN", "program": "dft", "known_error": "On compounds of Pa to Cm in our tests, with or without rVV10, it missed over 50 measured formation enthalpies by 0.07 to 0.08 eV per atom and 147 volumes by 2.2% on average."}, "notes": ["A learned potential took the relaxation's first steps, and DFT finished it. No distortion of lower symmetry was looked for, except any that an order of spins or orbitals brings, so the crystal may be unstable against one.", "The values with spin–orbit coupling rest on a further run, with no atom moved and the spins started along c. All the others leave it out. With Pa to Cm we haven't tested the coupling's effect on the formation energy against measurement, and it can differ much between functionals and between programs.", "The hull is built from a list of measured and predicted phases of these elements, in the same method. Most of those were relaxed by a learned potential and then loosely by DFT, which in a few left the potential's cell as it was.", "In our tests the cohesive energies of Th to Cm missed by up to 1 eV per atom.", "A label such as K1 counts that element's sites, in the structure's order.", "The formation energy is relative to bcc K, α-Np and O₂ molecules.", "Our list of phases has no other structure of this formula, so none was compared.", "A partly filled 5f shell has several states in r²SCAN, and a calculation can end in one that is up to 0.1 eV per atom above the lowest, with another gap and another ranking of the magnetic orders.", "The moments on neptunium are the spins alone, without the orbital moment, which opposes the spin and is usually as large or larger. The real moments on neptunium, and their order, may be quite different, or they may vanish.", "Neptunium has no stable isotope, so this crystal is radioactive.", "Its gap is called direct or indirect in the zone of the magnetic cell, which is twice as large as the crystal's primitive cell and folds its bands. r²SCAN puts the filled 5f levels of neptunium too high and the empty ones too low, so the real gap may be much wider than r²SCAN's, as it was by 1.5 to 2 eV in our tests of three dioxides.", "r²SCAN can choose the wrong magnetic order, or give one to a crystal that really has none."], "structure": {"cell": {"a": 11.875, "b": 5.419, "c": 7.247, "beta": 109.8}, "sites": [["K", "2a", 0, 0, 0], ["K", "4c", 0.1692, 0.5015, 0.3453], ["K", "4c", 0.1926, 0.5033, 0.8113], ["Np", "2b", 0, 0.9763, 0.5], ["O", "2b", 0, 0.5865, 0.5], ["O", "4c", 0.1287, 0.005, 0.3629], ["O", "4c", 0.1376, 0.0079, 0.7785]], "relaxed_in": "r²SCAN", "before_relaxation": {"source": "a calculated one from the Alexandria database", "space_group": "C2", "cell": {"a": 11.998, "b": 5.466, "c": 7.467, "beta": 108.77}, "sites": [["K", "2a", 0, 0, 0], ["K", "4c", 0.1698, 0.5029, 0.3468], ["K", "4c", 0.1832, 0.5049, 0.8086], ["Np", "2b", 0, 0.9797, 0.5], ["O", "2b", 0, 0.5956, 0.5], ["O", "4c", 0.1261, 0.0039, 0.366], ["O", "4c", 0.132, 0.0057, 0.762]]}}, "values": {"formation_energy_eV_per_atom": -2.116, "energy_above_hull_meV_per_atom": 42, "cohesive_energy_eV_per_atom": 4.19, "band_gap_eV": 0.6, "gap_is_direct": true, "least_direct_gap_eV": 0.6, "density_g_per_cm3": 3.88, "volume_Å3_per_atom": 19.94, "magnetic_order": "antiferromagnetic", "kind_of_order_is_decided_in_this_method": true, "net_moment_μB_per_formula_unit": 0.0, "formation_energy_with_spin_orbit_eV_per_atom": -2.132, "band_gap_with_spin_orbit_eV": 0.51, "dimensions_of_bonding": 3, "is_polar": true, "nearest_neighbours_Å": {"Np–O": 2.09, "K–O": 2.56}, "neighbours": {"K1": "4 O (2 at 2.56 and 2 at 2.65 Å) [KO₄, flat, with angles of 70, 110, 178 and 179°]", "K2": "5 O at 2.61 to 2.78 Å", "K3": "5 O at 2.65 to 2.97 Å [distorted KO₅ square pyramid]", "Np": "5 O (2 at 2.09, 1 at 2.11 and 2 at 2.13 Å) [NpO₅ square pyramid]", "O1": "1 Np at 2.11 Å and 4 K at 2.65 Å", "O2 and O3": "1 Np at 2.09 to 2.13 Å and 5 K at 2.56 to 2.97 Å"}, "shortest_distances_of_other_pairs_Å": {"K–K": 3.29, "K–Np": 3.63}, "lowest_mixture_of_other_formulas": [{"formula": "K4NpO5", "space_group": "P-1", "share_of_atoms": 0.909, "formation_energy_eV_per_atom": -2.373, "structure_is_by_analogy": true}, {"formula": "K", "share_of_atoms": 0.091}], "energy_above_that_mixture_meV_per_atom": 42}, "notes_on_the_results": {"notes": ["Spin–orbit coupling changes the gap by at most a third, and on average narrows the direct gaps by under a third of the least one, so the bands are taken not to be inverted by it."]}, "run_times": {"relaxation_and_ground_state": ["The learned potential PET-OMat, first guess at the structure, which DFT may not use (11 atoms): 7 s on 4 vCPUs (AMD EPYC).", "r²SCAN single point, 7 runs (11 atoms): from 22 s (60 k-points, light settings) to 62 s (100 k-points, spin-polarised, light settings) on 4 vCPUs (Intel Xeon), summing to 5.0 min.", "r²SCAN single point, 14 runs (spin-polarised): from 21 s (22 atoms, 36 k-points, light settings) to 2.4 min (22 atoms, 120 k-points) on 16 vCPUs, summing to 15 min.", "r²SCAN relaxation (11 atoms, 200 k-points, spin-polarised, 7 steps): 2.0 min on 16 vCPUs (Intel Xeon).", "r²SCAN single point with band energies, 3 runs (22 atoms, spin-polarised): from 83 s (36 k-points, bands at 13 k-points) to 3.2 min (120 k-points, bands at 38 k-points) on 16 vCPUs, summing to 6.7 min.", "r²SCAN+SOC single point with band energies, 2 runs (22 atoms, 36 k-points): 4.8 min (bands at 13 k-points) and 42 min (with a search for the band edges over many further k-points) on 16 vCPUs (Intel Xeon).", "Together these used 19 vCPU-hours."]}}